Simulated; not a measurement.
{"formula": "ZnS", "space_group": "R3m", "property": "electric field gradients and quadrupole couplings", "method": {"name": "r²SCAN", "program": "dft", "known_error": "In our tests on 74 crystals, 83 quadrupole couplings of various elements lay typically 10% from the measured ones, and within 25% four times in five, though small ones can be far off."}, "notes": ["The gradients are for atoms at rest. Vzz is the tensor's principal value of largest size. A coupling is the size of eQVzz/h, for the isotope's tabulated quadrupole moment Q (Stone, IAEA, INDC(NDS)-0833, 2021). A site's number counts its element's sites in the structure's order.", "The remaining notes are on the crystal's structure and ground state.", "The gap in r²SCAN is typically 20 to 30% too narrow, by our tests."], "values": {"sites": {"Zn1": {"Vzz_1e21_V_per_m2": 0.046, "asymmetry": 0.0, "Vzz_axis": "along c (towards a neighbouring S)", "isotope": "67Zn", "quadrupole_coupling_size_MHz": 0.135, "highest_NQR_line_MHz": 0.041}, "Zn2": {"Vzz_1e21_V_per_m2": 0.063, "asymmetry": 0.0, "Vzz_axis": "along c (towards a neighbouring S)", "isotope": "67Zn", "quadrupole_coupling_size_MHz": 0.186, "highest_NQR_line_MHz": 0.056}, "Zn3": {"Vzz_1e21_V_per_m2": 0.03, "asymmetry": 0.0, "Vzz_axis": "along c (towards a neighbouring S)", "isotope": "67Zn", "quadrupole_coupling_size_MHz": 0.09, "highest_NQR_line_MHz": 0.027}, "Zn4": {"Vzz_1e21_V_per_m2": -0.072, "asymmetry": 0.0, "Vzz_axis": "along c (towards a neighbouring S)", "isotope": "67Zn", "quadrupole_coupling_size_MHz": 0.211, "highest_NQR_line_MHz": 0.063}, "Zn5": {"Vzz_1e21_V_per_m2": 0.014, "asymmetry": 0.0, "Vzz_axis": "along c (towards a neighbouring S)", "isotope": "67Zn", "quadrupole_coupling_size_MHz": 0.041, "highest_NQR_line_MHz": 0.012}, "Zn6": {"Vzz_1e21_V_per_m2": 0.015, "asymmetry": 0.0, "Vzz_axis": "along c (towards a neighbouring S)", "isotope": "67Zn", "quadrupole_coupling_size_MHz": 0.044, "highest_NQR_line_MHz": 0.013}, "Zn7": {"Vzz_1e21_V_per_m2": -0.069, "asymmetry": 0.0, "Vzz_axis": "along c (towards a neighbouring S)", "isotope": "67Zn", "quadrupole_coupling_size_MHz": 0.204, "highest_NQR_line_MHz": 0.061}, "Zn8": {"Vzz_1e21_V_per_m2": -0.07, "asymmetry": 0.0, "Vzz_axis": "along c (towards a neighbouring S)", "isotope": "67Zn", "quadrupole_coupling_size_MHz": 0.206, "highest_NQR_line_MHz": 0.062}, "Zn9": {"Vzz_1e21_V_per_m2": 0.014, "asymmetry": 0.0, "Vzz_axis": "along c (towards a neighbouring S)", "isotope": "67Zn", "quadrupole_coupling_size_MHz": 0.042, "highest_NQR_line_MHz": 0.012}, "Zn10": {"Vzz_1e21_V_per_m2": 0.012, "asymmetry": 0.0, "Vzz_axis": "along c (towards a neighbouring S)", "isotope": "67Zn", "quadrupole_coupling_size_MHz": 0.036, "highest_NQR_line_MHz": 0.011}, "Zn11": {"Vzz_1e21_V_per_m2": 0.014, "asymmetry": 0.0, "Vzz_axis": "along c (towards a neighbouring S)", "isotope": "67Zn", "quadrupole_coupling_size_MHz": 0.042, "highest_NQR_line_MHz": 0.013}, "Zn12": {"Vzz_1e21_V_per_m2": 0.047, "asymmetry": 0.0, "Vzz_axis": "along c (towards a neighbouring S)", "isotope": "67Zn", "quadrupole_coupling_size_MHz": 0.14, "highest_NQR_line_MHz": 0.042}, "Zn13": {"Vzz_1e21_V_per_m2": 0.033, "asymmetry": 0.0, "Vzz_axis": "along c (towards a neighbouring S)", "isotope": "67Zn", "quadrupole_coupling_size_MHz": 0.097, "highest_NQR_line_MHz": 0.029}, "Zn14": {"Vzz_1e21_V_per_m2": -0.071, "asymmetry": 0.0, "Vzz_axis": "along c (towards a neighbouring S)", "isotope": "67Zn", "quadrupole_coupling_size_MHz": 0.21, "highest_NQR_line_MHz": 0.063}, "Zn15": {"Vzz_1e21_V_per_m2": 0.045, "asymmetry": 0.0, "Vzz_axis": "along c (towards a neighbouring S)", "isotope": "67Zn", "quadrupole_coupling_size_MHz": 0.134, "highest_NQR_line_MHz": 0.04}, "Zn16": {"Vzz_1e21_V_per_m2": 0.03, "asymmetry": 0.0, "Vzz_axis": "along c (towards a neighbouring S)", "isotope": "67Zn", "quadrupole_coupling_size_MHz": 0.089, "highest_NQR_line_MHz": 0.027}, "Zn17": {"Vzz_1e21_V_per_m2": 0.013, "asymmetry": 0.0, "Vzz_axis": "along c (towards a neighbouring S)", "isotope": "67Zn", "quadrupole_coupling_size_MHz": 0.039, "highest_NQR_line_MHz": 0.012}, "Zn18": {"Vzz_1e21_V_per_m2": 0.016, "asymmetry": 0.0, "Vzz_axis": "along c (towards a neighbouring S)", "isotope": "67Zn", "quadrupole_coupling_size_MHz": 0.047, "highest_NQR_line_MHz": 0.014}, "S1": {"Vzz_1e21_V_per_m2": 0.09, "asymmetry": 0.0, "isotope": "33S", "quadrupole_coupling_size_MHz": 0.152, "highest_NQR_line_MHz": 0.076}, "S2": {"Vzz_1e21_V_per_m2": 0.079, "asymmetry": 0.0, "isotope": "33S", "quadrupole_coupling_size_MHz": 0.133, "highest_NQR_line_MHz": 0.066}, "S3": {"Vzz_1e21_V_per_m2": 0.2, "asymmetry": 0.0, "isotope": "33S", "quadrupole_coupling_size_MHz": 0.34, "highest_NQR_line_MHz": 0.17}, "S4": {"Vzz_1e21_V_per_m2": 0.008, "asymmetry": 0.0, "isotope": "33S", "quadrupole_coupling_size_MHz": 0.014, "highest_NQR_line_MHz": 0.007}, "S5": {"Vzz_1e21_V_per_m2": 0.009, "asymmetry": 0.0, "isotope": "33S", "quadrupole_coupling_size_MHz": 0.016, "highest_NQR_line_MHz": 0.008}, "S6": {"Vzz_1e21_V_per_m2": 0.21, "asymmetry": 0.0, "isotope": "33S", "quadrupole_coupling_size_MHz": 0.347, "highest_NQR_line_MHz": 0.174}, "S7": {"Vzz_1e21_V_per_m2": 0.2, "asymmetry": 0.0, "isotope": "33S", "quadrupole_coupling_size_MHz": 0.343, "highest_NQR_line_MHz": 0.172}, "S8": {"Vzz_1e21_V_per_m2": 0.006, "asymmetry": 0.0, "isotope": "33S", "quadrupole_coupling_size_MHz": 0.0098, "highest_NQR_line_MHz": 0.0049}, "S9": {"Vzz_1e21_V_per_m2": 0.008, "asymmetry": 0.0, "isotope": "33S", "quadrupole_coupling_size_MHz": 0.013, "highest_NQR_line_MHz": 0.007}, "S10": {"Vzz_1e21_V_per_m2": 0.008, "asymmetry": 0.0, "isotope": "33S", "quadrupole_coupling_size_MHz": 0.014, "highest_NQR_line_MHz": 0.007}, "S11": {"Vzz_1e21_V_per_m2": 0.02, "asymmetry": 0.0, "isotope": "33S", "quadrupole_coupling_size_MHz": 0.034, "highest_NQR_line_MHz": 0.017}, "S12": {"Vzz_1e21_V_per_m2": 0.083, "asymmetry": 0.0, "isotope": "33S", "quadrupole_coupling_size_MHz": 0.14, "highest_NQR_line_MHz": 0.07}, "S13": {"Vzz_1e21_V_per_m2": 0.2, "asymmetry": 0.0, "isotope": "33S", "quadrupole_coupling_size_MHz": 0.341, "highest_NQR_line_MHz": 0.171}, "S14": {"Vzz_1e21_V_per_m2": 0.015, "asymmetry": 0.0, "isotope": "33S", "quadrupole_coupling_size_MHz": 0.025, "highest_NQR_line_MHz": 0.012}, "S15": {"Vzz_1e21_V_per_m2": 0.082, "asymmetry": 0.0, "isotope": "33S", "quadrupole_coupling_size_MHz": 0.138, "highest_NQR_line_MHz": 0.069}, "S16": {"Vzz_1e21_V_per_m2": 0.008, "asymmetry": 0.0, "isotope": "33S", "quadrupole_coupling_size_MHz": 0.014, "highest_NQR_line_MHz": 0.007}, "S17": {"Vzz_1e21_V_per_m2": 0.01, "asymmetry": 0.0, "isotope": "33S", "quadrupole_coupling_size_MHz": 0.017, "highest_NQR_line_MHz": 0.009}, "S18": {"Vzz_1e21_V_per_m2": 0.017, "asymmetry": 0.0, "isotope": "33S", "quadrupole_coupling_size_MHz": 0.029, "highest_NQR_line_MHz": 0.014}}}, "structure": {"cell": {"a": 3.81, "c": 168.143}, "sites": [["Zn", "3a", 0, 0, 0], ["Zn", "3a", 0, 0, 0.0371], ["Zn", "3a", 0, 0, 0.0741], ["Zn", "3a", 0, 0, 0.1297], ["Zn", "3a", 0, 0, 0.1852], ["Zn", "3a", 0, 0, 0.2407], ["Zn", "3a", 0, 0, 0.2963], ["Zn", "3a", 0, 0, 0.3519], ["Zn", "3a", 0, 0, 0.426], ["Zn", "3a", 0, 0, 0.5], ["Zn", "3a", 0, 0, 0.5556], ["Zn", "3a", 0, 0, 0.6111], ["Zn", "3a", 0, 0, 0.6482], ["Zn", "3a", 0, 0, 0.7223], ["Zn", "3a", 0, 0, 0.7778], ["Zn", "3a", 0, 0, 0.8149], ["Zn", "3a", 0, 0, 0.8704], ["Zn", "3a", 0, 0, 0.9259], ["S", "3a", 0, 0, 0.0232], ["S", "3a", 0, 0, 0.0603], ["S", "3a", 0, 0, 0.1158], ["S", "3a", 0, 0, 0.1713], ["S", "3a", 0, 0, 0.2269], ["S", "3a", 0, 0, 0.2824], ["S", "3a", 0, 0, 0.338], ["S", "3a", 0, 0, 0.4121], ["S", "3a", 0, 0, 0.4862], ["S", "3a", 0, 0, 0.5417], ["S", "3a", 0, 0, 0.5972], ["S", "3a", 0, 0, 0.6343], ["S", "3a", 0, 0, 0.7084], ["S", "3a", 0, 0, 0.7639], ["S", "3a", 0, 0, 0.801], ["S", "3a", 0, 0, 0.8565], ["S", "3a", 0, 0, 0.912], ["S", "3a", 0, 0, 0.9861]], "relaxed_in": "r²SCAN", "starting_structure": "a calculated one from the Materials Project"}, "ground_state": {"method": "r²SCAN", "program": "dft", "energy_above_hull_meV_per_atom": 0, "magnetic_order": "none"}, "run_times": {"this_property": ["r²SCAN single point with electric field gradients (36 atoms, 100 k-points): 45 s on 16 vCPUs (Intel Xeon)."]}}